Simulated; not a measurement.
{"series": "adsorption of a growth species, as the reaction changes (crystal: InP; face: (001)-2×4 with mixed dimers; cover: none)", "what_changes": "the reaction", "about": "These values are gathered from the members' own records, and the series may have further members that aren't given here. A pair of members is compared in the methods that have both. The methods disagree on it if two put it in opposite orders, each by more than any stated margin, and it's otherwise too close to tell if one is within that margin. Signs are counted likewise. A percentage is null where the mean size is within the margin. Agreement between methods doesn't show that they're right.", "quantities": [{"quantity": "the adsorption energy, in eV", "methods_and_checks": ["Plane-wave PAW DFT on slabs in the DFT code, with no zero-point terms. A learned potential proposed the structures, r²SCAN+rVV10 converged them, and any other method is a single point on those. This sort of step hasn't been checked against measurements. Where 17 of our saddles' energies from the gas were set against experiments, mostly for small molecules on silicon and metals, r²SCAN+rVV10 was off by 0.38 eV on average (70% of their mean size), and too low in 16. On the same structures the error was 0.30 eV (55%) in rev-vdW-DF2, 0.28 eV (51%) in RPBE. RPBE has no dispersion term, so can put a state that dispersion binds, as it does a large adsorbed molecule, far too high. The methods' agreement is therefore also counted without it."], "members": [{"member": "As₂(g) → As₂*", "note": "Its own record lists a doubt. It opens a bond of the surface's as it binds.", "r²SCAN+rVV10": -3.01, "HSE06-D3(BJ)": -3.38, "rev-vdW-DF2": -2.54, "RPBE": -1.96}, {"member": "As₄(g) → As₄*", "r²SCAN+rVV10": -0.92, "HSE06-D3(BJ)": -1.32, "rev-vdW-DF2": -0.88, "RPBE": 0.02, "ωB97M-V": -0.85}, {"member": "GaCH₃(g) → GaCH₃*", "note": "Its own record lists a doubt. It opens a bond of the surface's as it binds.", "r²SCAN+rVV10": -1.92, "HSE06-D3(BJ)": -1.92, "rev-vdW-DF2": -1.48, "RPBE": -1.14, "ωB97M-V": -1.72}, {"member": "GaCl(g) → GaCl*", "note": "Its own record lists a doubt. It opens a bond of the surface's as it binds.", "r²SCAN+rVV10": -1.3, "HSE06-D3(BJ)": -1.37, "rev-vdW-DF2": -0.83, "RPBE": -0.39, "ωB97M-V": -1.17}, {"member": "InCH₃(g) → InCH₃*", "note": "Its own record lists a doubt.", "r²SCAN+rVV10": -1.65, "HSE06-D3(BJ)": -1.72, "rev-vdW-DF2": -1.37, "RPBE": -0.85, "ωB97M-V": -1.55}, {"member": "P₂(g) → P₂*", "note": "Its own record lists a doubt. It opens a bond of the surface's as it binds.", "r²SCAN+rVV10": -2.52, "HSE06-D3(BJ)": -2.84, "rev-vdW-DF2": -2.11, "RPBE": -1.58}], "agreement": {"margin": 0.03, "all methods but RPBE": {"on_each_member's_sign": {"agree": 6, "disagree": 0}, "on_each_pair's_order": {"agree": 14, "disagree": 1}}, "all methods": {"on_each_member's_sign": {"agree": 5, "disagree": 0, "too_close_to_tell": 1}, "on_each_pair's_order": {"agree": 14, "disagree": 1}}, "HSE06-D3(BJ) against r²SCAN+rVV10": {"on_each_member's_sign": {"agree": 6, "disagree": 0}, "on_each_pair's_order": {"agree": 15, "disagree": 0}, "mean_difference": -0.205, "mean_absolute_difference_as_percent_of_the_mean_size": 10.9, "mean_absolute_difference_in_changes_between_members_as_percent_of_their_mean_size": 21.9}, "rev-vdW-DF2 against r²SCAN+rVV10": {"on_each_member's_sign": {"agree": 6, "disagree": 0}, "on_each_pair's_order": {"agree": 14, "disagree": 1}, "mean_difference": 0.352, "mean_absolute_difference_as_percent_of_the_mean_size": 18.6, "mean_absolute_difference_in_changes_between_members_as_percent_of_their_mean_size": 19.1}, "ωB97M-V against r²SCAN+rVV10": {"on_each_member's_sign": {"agree": 4, "disagree": 0}, "on_each_pair's_order": {"agree": 6, "disagree": 0}, "mean_difference": 0.125, "mean_absolute_difference_as_percent_of_the_mean_size": 8.6, "mean_absolute_difference_in_changes_between_members_as_percent_of_their_mean_size": 12.5}, "RPBE against r²SCAN+rVV10": {"on_each_member's_sign": {"agree": 5, "disagree": 0, "too_close_to_tell": 1}, "on_each_pair's_order": {"agree": 15, "disagree": 0}, "mean_difference": 0.903, "mean_absolute_difference_as_percent_of_the_mean_size": 47.9, "mean_absolute_difference_in_changes_between_members_as_percent_of_their_mean_size": 12.5}}}]}